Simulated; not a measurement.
{"formula": "Ag2PO4", "space_group": "P2_1/m", "property": "band gap", "method": {"name": "HSE06, without phonons or spin–orbit coupling", "program": "dft", "known_error": "In our tests HSE06 and r²SCAN disagreed on which magnets are half-metals, as on Co₂MnSi and Co₂FeSi, and we have no test of one spin's gap against measurement."}, "notes": ["HSE06 exaggerates a metal's splitting of the spins, and can make a half-metal of one that really has no such gap, or no moments.", "The calculation keeps the crystal's symmetry, so it could miss a gap that needs orbitals or charges to order, or atoms to pair.", "The remaining notes are on the crystal's structure and ground state.", "Without a U, r²SCAN can turn an insulating oxide or halide with moments into a metal.", "r²SCAN can give a metal moments that are too large, or that the real one lacks, and can choose the wrong order."], "caution": "The crystal's structure or ground state is in some doubt; see the notes after the results.", "values": {"band_gap_eV": 0.0, "gap_of_one_spin_eV": 3.61, "sizes_of_the_largest_moments_within_atomic_spheres_μB": {"Ag": 0.3, "O": 0.16}}, "structure": {"cell": {"a": 6.001, "b": 5.95, "c": 6.188, "beta": 107.19}, "sites": [["Ag", "2e", 0.1375, 0.25, 0.0397], ["Ag", "2e", 0.6554, 0.25, 0.3943], ["P", "2e", 0.6269, 0.25, 0.8522], ["O", "2e", 0.3725, 0.25, 0.8439], ["O", "2e", 0.793, 0.25, 0.0982], ["O", "4f", 0.3134, 0.5443, 0.2775]], "relaxed_in": "r²SCAN", "starting_structure": "a calculated one from the Alexandria database"}, "ground_state": {"method": "r²SCAN", "program": "dft", "energy_above_hull_meV_per_atom": 106, "band_gap_eV": 0.0, "magnetic_order": "ferromagnetic", "kind_of_order_is_decided_in_this_method": false}, "notes_on_the_results": {"notes": ["The valence and conduction bands overlap, by at least 0.29 eV.", "It is a half-metal in HSE06: the majority spin has a gap of 3.61 eV, with the Fermi level about 0.7 eV above the gap's lower edge.", "In r²SCAN it isn't a half-metal.", "The remaining notes are on the crystal's structure and ground state.", "The crystal's relaxation moved far from the starting structure.", "The crystal lies 106 meV per atom above another structure of this formula, one built by analogy with a form of Ag₂SO₄, in space group Fddd.", "The magnetic order is undecided, since the lowest states are too close to rank with confidence."]}, "run_times": {"this_property": ["HSE06 single point with band energies (14 atoms, 80 k-points, bands at 11 k-points, spin-polarised): 2.4 min on 16 vCPUs (Intel Xeon).", "PBEsol+U single point (14 atoms, 18 k-points, spin-polarised): 4 s on 4 vCPUs (AMD EPYC).", "HSE06 single point (14 atoms, 80 k-points, spin-polarised): 67 s on 16 vCPUs (Intel Xeon).", "Together these used 57 vCPU-minutes."]}}